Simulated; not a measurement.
{"formula": "Pb2YSbO6", "space_group": "C2/c", "property": "electric field gradients and quadrupole couplings", "method": {"name": "r²SCAN", "program": "dft", "known_error": "In our tests on 74 crystals, 83 quadrupole couplings of various elements lay typically 10% from the measured ones, and within 25% four times in five, though small ones can be far off."}, "notes": ["The gradients are for atoms at rest. Vzz is the tensor's principal value of largest size. A coupling is the size of eQVzz/h, for the isotope's tabulated quadrupole moment Q (Stone, IAEA, INDC(NDS)-0833, 2021). A site's number counts its element's sites in the structure's order.", "Spin–orbit coupling is left out, which can move the gradients at and beside Pb and Sb. In our tests it moved some heavy elements' by next to nothing, and Bi's in Bi₂Se₃ by over half.", "We haven't compared a gradient at Pb with measurement, so the known error doesn't cover it.", "The remaining notes are on the crystal's structure and ground state.", "The gap in r²SCAN is typically 20 to 30% too narrow, by our tests.", "With spin–orbit coupling a gap in r²SCAN is usually too narrow, so it needn't be nearer the real one than the gap without."], "caution": "Some of these results are doubtful; see the notes after them.", "values": {"sites": {"Pb": {"Vzz_1e21_V_per_m2": -15.6, "asymmetry": 0.22}, "Y": {"Vzz_1e21_V_per_m2": -2.8, "asymmetry": 0.98}, "Sb": {"Vzz_1e21_V_per_m2": 3.48, "asymmetry": 0.27, "Vzz_axis": "at 53° to its shortest bond (to O)", "isotope": "121Sb", "quadrupole_coupling_size_MHz": 45.6, "highest_NQR_line_MHz": 13.5}, "O1": {"Vzz_1e21_V_per_m2": 6.49, "asymmetry": 0.35, "isotope": "17O", "quadrupole_coupling_size_MHz": 4.02, "highest_NQR_line_MHz": 1.18}, "O2": {"Vzz_1e21_V_per_m2": 6.79, "asymmetry": 0.29, "isotope": "17O", "quadrupole_coupling_size_MHz": 4.2, "highest_NQR_line_MHz": 1.24}, "O3": {"Vzz_1e21_V_per_m2": 6.23, "asymmetry": 0.42, "isotope": "17O", "quadrupole_coupling_size_MHz": 3.86, "highest_NQR_line_MHz": 1.12}}}, "structure": {"cell": {"a": 10.228, "b": 5.858, "c": 10.189, "beta": 108.61}, "sites": [["Pb", "8f", 0.1325, 0.2134, 0.6274], ["Y", "4e", 0, 0.2531, 0.25], ["Sb", "4c", 0.25, 0.25, 0], ["O", "8f", 0.1006, 0.204, 0.085], ["O", "8f", 0.149, 0.0363, 0.85], ["O", "8f", 0.157, 0.4853, 0.3844]], "relaxed_in": "r²SCAN", "starting_structure": "a measured one from the Crystallography Open Database"}, "ground_state": {"method": "r²SCAN", "program": "dft", "energy_above_hull_meV_per_atom": 12, "magnetic_order": "none"}, "notes_on_the_results": {"notes": ["By Löwdin's projections, Sb's p orbital along the axis of Vzz holds 0.59 electrons, and the two across it 0.60 each on average. These counts move charge from anions to cations, so they compare only between sites with like neighbours, and to about 0.03 electron. In our tests an imbalance of under 0.2 electron followed the gradient poorly.", "Where the asymmetry is near 1, Vzz's sign and axis say little."]}, "run_times": {"this_property": ["r²SCAN single point with electric field gradients (20 atoms, 160 k-points): 12 s on 16 vCPUs (AMD EPYC).", "r²SCAN single point (20 atoms, 160 k-points): 15 s on 16 vCPUs (AMD EPYC).", "Together these used 7.2 vCPU-minutes."]}}